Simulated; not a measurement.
{"formula": "Pd8Pt2Al", "space_group": "C2/m", "property": "orbital make-up of the electronic states", "method": {"name": "r²SCAN, with Löwdin's projections of the states", "program": "our DFT code", "known_error": "In our tests on 61 crystals, our DFT code and VASP agreed within 0.05 eV on a centre and 1 point on a share nine times in ten, but another choice of orbitals often changes a share by 10 to 60% of itself, and typically moves a centre by 0.1 eV, or by 0.3 for an early metal's d and 0.7 for a metal's p."}, "notes": ["Our DFT code projects the states on free atoms' orbitals, made orthogonal by Löwdin's method, and our own script averages over energy, so counts and shares are approximate.", "A shell's centre is the mean energy of the middle 80% of its filled states, over all its element's atoms, and its marks are the means around their 10% and 90% points. Its count includes its share of the bonds, so a formally empty shell has one too.", "Energies are from the Fermi level, and states are counted down to −12 eV, or −17 for Al 3p. A shell may have gaps between its marks, so its centre is a mean and needn't be a level. Weight in a distant band can pull a mark far out, and the centre too.", "Densities of states are of both spins, and are converged to about 5%, except beside narrow peaks and in dips. Those at the Fermi level are averaged over about 0.1 eV, so beside a steep edge they take in its tail.", "The rest of the states lies in shells that aren't named, such as most elements' outer s, or in no orbital, as between the atoms. Most metals' empty p shells aren't projected on, so their neighbours' counts and shares take in part of that weight.", "These states are calculated without spin–orbit coupling, which would split Pt 5d."], "values": {"filled_shells": {"Pd 4d": {"electrons_per_atom": 9.3, "centre_eV": -2.72, "lower_mark_eV": -4.9, "upper_mark_eV": -0.6}, "Pt 5d": {"electrons_per_atom": 9.0, "centre_eV": -2.96, "lower_mark_eV": -5.2, "upper_mark_eV": -0.5}, "Al 3p": {"electrons_per_atom": 1.9, "centre_eV": -3.92, "lower_mark_eV": -5.7, "upper_mark_eV": -1.3}}, "states_at_the_fermi_level_per_eV_per_atom": 1.24, "mean_states_per_eV_per_atom_in_ranges_from_the_fermi_level": {"−1.5 to 0 eV": 1.54, "−0.3 to 0 eV": 1.53, "0 to 0.3 eV": 0.81, "0 to 1.5 eV": 0.41}, "shares_at_the_fermi_level_percent": {"Pd 4d": 70, "Pt 5d": 23, "Al 3p": 1, "the rest": 5}, "states_at_the_fermi_level_per_eV_per_atom_of_its_element": {"Pd 4d": 1.19, "Pt 5d": 1.6, "Al 3p": 0.15}}, "structure": {"cell": {"a": 14.044, "b": 3.911, "c": 6.133, "beta": 104.99}, "sites": [["Pd", "4i", 0.089, 0, 0.4431], ["Pd", "4i", 0.1798, 0, 0.9081], ["Pd", "4i", 0.3665, 0, 0.8256], ["Pd", "4i", 0.4558, 0, 0.269], ["Pt", "4i", 0.2753, 0, 0.368], ["Al", "2a", 0, 0, 0]], "relaxed_in": "r²SCAN", "starting_structure": "a calculated one from the Alexandria database"}, "ground_state": {"method": "r²SCAN", "program": "our DFT code", "energy_above_hull_meV_per_atom": 8, "magnetic_order": "none"}, "notes_on_the_results": {"notes": ["Within 1.5 eV of the Fermi level the density of states, per eV and atom and averaged over about 0.1 eV, is highest (1.79) at the lower end of that range. Within 1.5 eV of the Fermi level it is lowest (0.24) at +0.95 eV."]}, "run_times": {"this_property": ["Our DFT code, r²SCAN single point with density of states (11 atoms, 600 k-points, 3,564-point k-mesh for the density of states): 87 s on 16 vCPUs (AMD EPYC)."]}}